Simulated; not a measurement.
{"formula": "TiO2", "space_group": "P4_2/mnm", "property": "point defect", "of": {"defect": "Re on Ti's site"}, "method": {"name": "r²SCAN supercell at one k-point, searched from several starting structures in PBEsol, relaxed in VASP, given its energies by single points in our DFT code, corrected for its size, and set against HSE06's band edges, with VASP's changes of energy in a larger supercell of 192 atoms", "program": "VASP 6.6.1 for the supercells' structures, with our DFT code for their energies, our DFT code for the band edges and the permittivity, and pydefect 0.10.1 for the correction", "known_error": "Twenty-nine levels of Ti to Cu, nearly all in tetrahedral semiconductors, were 0.2 eV from measured ones on average, but both in gaps of over 3.5 eV were 0.8 too high; formation energies were 0.5 eV off for Schottky and Frenkel pairs, nearly all in halides, and a like calculation of neutral oxygen vacancies was 0.8 eV off; those tests had no larger supercell and no 4d or 5d guest. All those tests but the oxygen vacancies' had VASP's energies for the supercells, and not our DFT code's. The cells weren't relaxed again in our DFT code, which would usually change the energies only slightly. A capture's relaxation and emission peak are more sensitive to that."}, "notes": ["Charges from +3 to −3 were calculated, in a supercell of 78 atoms whose images lie 9.7 Å apart. There, at one mean-value k-point, away from Γ, VASP relaxed 30 defect structures with PBEsol, and then, with r²SCAN, the best at each charge that the defect held. A relaxation stops, often at its first step in the second functional, once it is predicted to gain under 4 meV more in the first or 8 meV in the second, and that gain is counted. One that runs out of steps may have up to 50 meV left. The size correction (after Kumagai and Oba) uses a static permittivity of over 200.", "Where Re has a partly filled d or f shell, its levels are less sure, since r²SCAN misplaces such a shell.", "Spin–orbit coupling is left out, though it is strong in the 5d shell of Re, so any level or spin that involves that shell is less sure.", "The remaining notes are on the crystal's structure and ground state.", "A real form can lie above another if it is made at high pressure or temperature. DFT can also misrank two forms, as r²SCAN puts rutile above anatase, and hcp Co above bcc.", "The gap in r²SCAN is typically 20 to 30% too narrow, by our tests."], "values": {"host_band_gap_eV": 3.38, "stable_charges": null, "transition_levels": [{"charges": "+3/+2", "above_valence_band_eV": 1.93, "below_conduction_band_eV": 1.45}, {"charges": "+2/+1", "above_valence_band_eV": 2.26, "below_conduction_band_eV": 1.13}, {"charges": "+1/0", "above_valence_band_eV": 2.31, "below_conduction_band_eV": 1.07}, {"charges": "0/-1", "above_valence_band_eV": null, "below_conduction_band_eV": null}, {"charges": "-1/-3", "above_valence_band_eV": null, "below_conduction_band_eV": null}], "formation_energy_with_fermi_level_at_valence_band_top_eV": {"+3": -6.04, "+2": -4.11, "+1": -1.86, "0": 0.46, "-1": 3.39, "-3": null}, "formation_energy_with_fermi_level_in_mid_gap_eV": -0.97, "growth_for_these_energies": {"favours_the_defect": "most", "chemical_potentials_from_elements_at_0_K_eV": {"Re": 0.0, "Ti": -5.0}, "in_equilibrium_with": ["solid ReO₂ from the Materials Project"]}, "unpaired_electrons": {"+3": 0, "+2": 1, "+1": 2, "0": 3, "-1": 2, "-3": 0}, "capture_of_a_carrier": {"charge_before": 2, "captures": "hole", "zero_phonon_line_eV": 1.93, "relaxation_energy_eV": 0.84, "mean_phonon_energy_meV": 76, "huang_rhys_factor": 11.1, "classical_barrier_to_nonradiative_capture_eV": 0.35, "emission_peak_if_radiative_eV": 1.09, "emission_width_at_300_K_eV": 0.63}}, "structure": {"cell": {"a": 4.597, "c": 2.954}, "sites": [["Ti", "2a", 0, 0, 0], ["O", "4f", 0.3046, 0.3046, 0]], "relaxed_in": "r²SCAN", "starting_structure": "a measured one from the Crystallography Open Database"}, "ground_state": {"method": "r²SCAN", "program": "our DFT code", "energy_above_hull_meV_per_atom": 14, "magnetic_order": "none"}, "notes_on_the_results": {"notes": ["Aligned by the mean electrostatic potential, HSE06's valence-band top lies 0.62 eV below r²SCAN's, and its conduction-band bottom 0.57 eV above r²SCAN's, whose gap is 2.19 eV with the supercell's settings. Unless it is said below, a deep level stays put while those edges move, so its depth changes by that edge's shift.", "The formation energies and levels are from single points in our DFT code with r²SCAN, at the same k-point, on the structures that VASP relaxed: the perfect cell's and the defect's at charges of +3, +2, +1, 0, −1 and −3. The elements' energies are our DFT code's too, as the chemical potentials are. The structures, the spins, the orbitals that decide which states count, the changes in the larger supercell and the relaxation that follows a capture are VASP's. So are r²SCAN's own gap and band edges above. Any other structure's energy is VASP's, plus the two codes' difference at the nearest of those charges.", "With r²SCAN, VASP also relaxed the states that are stable or nearly so in a larger supercell, of 192 atoms whose images lie 13.0 Å apart, and corrected them likewise. That changed their energies by +0.31 eV at +3, +0.13 eV at +2, +0.04 eV at +1, −0.01 eV at 0 and −0.01 eV at −1. The results include those changes, while the structures, the relaxation that follows a capture and the energy of any state that wasn't run there are the first cell's. Counting from the valence-band top, the first cell alone gave (+3/+2) at 2.11 eV; (+2/+1) at 2.35 eV; (+1/0) at 2.35 eV; (0/−1) at 2.94 eV; (−1/−3) unsettled at 3.04 eV. Not all of that is settled. A still larger cell might move (+3/+2) and the formation energy by up to as much again, either way.", "Not every state passed its checks in the larger supercell: at a charge of −3, a filled level lies too near an empty one there to be sure that it holds its electrons. So that cell gives no settled energy at a charge of −3. Any figure for that charge is only rough, and takes its change from the nearest states that passed, as −0.01 eV at −3. That leaves the list of stable charges and the levels (0/−1) and (−1/−3) unsettled.", "At so high a charge as +3, a cell of twice the volume isn't known to be more accurate than the first, so what rests on its change there is less sure.", "The level (−1/−3) isn't settled: at a charge of −2, its hole might trap itself in so polar a crystal, and no distortion that would trap it was calculated. The charge of −1 may not be stable at all, since the state at a charge of −2 may lie lower.", "At a charge of +3, it has 6 O at 1.86 to 1.93 Å, where Ti had 6 O at 1.95 to 1.98 Å. At a charge of +2, with one unpaired electron and 72% of the atoms' spin on one Re, it has 6 O at 1.88 to 1.94 Å, where Ti had 6 O at 1.95 to 1.98 Å. At a charge of +1, with two unpaired electrons and 76% of the atoms' spin on one Re, it has 6 O at 1.94 to 2.01 Å, where Ti had 6 O at 1.95 to 1.98 Å. At a charge of 0, with three unpaired electrons and 76% of the atoms' spin on one Re, it has 6 O at 2.01 Å, where Ti had 6 O at 1.95 to 1.98 Å. At a charge of −1, with two unpaired electrons and 70% of the atoms' spin on one Re, it has 6 O at 1.99 to 2.04 Å, where Ti had 6 O at 1.95 to 1.98 Å.", "At a charge of +2 the defect can capture a hole from the valence-band top, which frees 1.93 eV. The atoms then move, by 1.4 amu^½ Å in mass-weighted distance, and give 0.84 eV to phonons, so the emission peaks at 1.09 eV. Of that relaxation, 0.31 eV is the correction for the cell's size, mostly for the ions' polarisation beyond it. The motion and its forces are only those within the cell. By the forces that set off that motion, the phonons' mean energy is 76 meV, and so the Huang–Rhys factor is 11. That makes the band 0.59 eV wide at half its height in the cold, and 0.63 eV at 300 K. The two states' parabolas cross 0.35 eV up, which is the classical barrier to capture without light. Any error in HSE06's gap passes into these energies. Stiff modes rule the phonons' mean energy, so the Huang–Rhys factor is a lower bound. This isn't the light of a transition within Re's own d or f shells, which wasn't calculated. In our tests in GaN, this method's emission peaks were 0.15 to 0.9 eV too low.", "These further numbers aren't settled. A state at a charge of −2 isn't counted, since some of the charge is in a band. If it is counted, then by r²SCAN's own states, at +3, +2, +1, 0, −1, −2 and −3, the metastable (−2/−3) lies 0.85 eV below the conduction-band bottom. A carrier in a wide orbital is counted from its band edge there, and moves with it from r²SCAN to HSE06. The energy of so spread an electron depends on the cell. At its one k-point, the perfect crystal's lowest empty level lies 0.20 eV above the conduction-band bottom.", "A charge of −2 may be stable too, since there is only a bound on its energy.", "These numbers aren't settled, and are only for information. The charges that came out stable are +3, +2, +1, 0, −1 and −3. With the Fermi level at the valence-band top, the formation energy came out at 9.46 eV at a charge of −3. Counted from the valence-band top, the runs put the level (0/−1) at 2.93 eV and the level (−1/−3) at 3.04 eV.", "O₂ is taken as no richer than at 1000 K and 1 bar, and all else is at 0 K. With the Fermi level less than 2.06 eV above the valence-band top its energy is below zero, so it would form until it had pushed the Fermi level back.", "The charge +1 is stable by only 0.03 eV, which is within this method's error, so it may not be stable at all. Its structure at a charge of −3 isn't described here, and may differ by bonds that are broken or made. Each charge's spin was chosen at a k-point that splits degenerate levels, and in PBEsol unless another came close there, so a higher one may be the true one. Only the nearest neighbours are listed, so longer bonds may be left out. In such a compound of Ti, HSE06's gap may be too wide as well as too narrow, and the levels' depths err with it. The edges' error also passes into the formation energies of charged states, and of those with a shallow or localised carrier.", "The remaining notes are on the crystal's structure and ground state.", "The crystal lies 14 meV per atom above another structure of this formula, a measured one (COD 7206075) in space group I4_1/amd."]}, "run_times": {"this_property": ["Our DFT code, r²SCAN single point, 8 runs: from 5 s (6 atoms, 144 k-points) to 58 s (78 atoms, 1 k-point, spin-polarised, charged cell) on 4 vCPUs, summing to 4.1 min.", "Our DFT code, HSE06 single point with band energies (6 atoms, 200 k-points, bands at 3 k-points): 17 s on 16 vCPUs (AMD EPYC).", "Our DFT code, r²SCAN single point with band energies (6 atoms, 490 k-points, bands at 4 k-points): 9 s on 4 vCPUs (Intel Xeon).", "Our DFT code, r²SCAN DFPT Γ-point phonons, permittivity and Born charges with their ground state (6 atoms, 216 k-points, further k-points of its own for the field's response): 23 s on 4 vCPUs (AMD EPYC).", "Our DFT code, r²SCAN DFPT Γ-point phonons with their ground state (6 atoms, 882 k-points): 14 s on 16 vCPUs (AMD EPYC).", "pydefect, finite-size charge corrections, 40 runs: 1 to 3 s each on 4 vCPUs (AMD EPYC), summing to 92 s.", "Its runs, timed or not, include those on the perfect crystal, and any on an element, but not those behind its hull of competing phases."]}}